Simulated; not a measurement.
{"formula": "FeRu6Ga5", "space_group": "Cmmm", "property": "Bader charges", "method": {"name": "r²SCAN, with Bader's analysis of the density", "program": "our DFT code", "known_error": "In our tests on over 100 crystals, our DFT code's and VASP's mean charges of an element differed by 0.01 e in the median, and by about 0.3 e at most, in perchlorates, where our DFT code's match a calculation with all the electrons."}, "notes": ["A Bader charge is not an oxidation state: in a salt it's usually smaller, and in an alloy it also counts how the atoms share the space.", "Our own script averages the atoms' charges, and gives any maximum of the density on a bond between two like atoms of a non-metal or metalloid to those atoms.", "Electrons between the atoms, as in an electride, count as an atom's unless the density has a maximum there.", "The remaining notes are on the crystal's structure and ground state.", "r²SCAN puts the magnetic metals Cr, Fe and Co too low in energy beside many of their compounds, so one that has been made can seem unstable, most of all where that element is among its competing phases.", "r²SCAN can give a metal moments that are too large, or that the real one lacks, and can choose the wrong order."], "values": {"mean_charges_e": {"Fe": 0.61, "Ru": -0.55, "Ga": 0.53}, "mean_basin_volumes_Å3": {"Fe": 10.1, "Ru": 16.1, "Ga": 10.8}}, "structure": {"cell": {"a": 4.23, "b": 12.691, "c": 5.977}, "sites": [["Fe", "2a", 0, 0, 0], ["Ru", "4l", 0, 0.5, 0.2503], ["Ru", "8n", 0, 0.1662, 0.2499], ["Ga", "2d", 0, 0, 0.5], ["Ga", "4i", 0, 0.3355, 0], ["Ga", "4j", 0, 0.3337, 0.5]], "relaxed_in": "r²SCAN", "starting_structure": "a calculated one from the Alexandria database"}, "ground_state": {"method": "r²SCAN", "program": "our DFT code", "energy_above_hull_meV_per_atom": 1, "magnetic_order": "antiferromagnetic"}, "run_times": {"this_property": ["Our DFT code, r²SCAN single point with Bader charges (24 atoms, 288 k-points, spin-polarised): 65 s on 16 vCPUs (AMD EPYC)."]}}